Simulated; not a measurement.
{"formula": "Sr2Ag4Zn3In", "space_group": "P-4m2", "property": "orbital make-up of the electronic states", "method": {"name": "r²SCAN, with Löwdin's projections of the states", "program": "our DFT code", "known_error": "In our tests on 61 crystals, our DFT code and VASP agreed within 0.05 eV on a centre and 1 point on a share nine times in ten, but another choice of orbitals often changes a share by 10 to 60% of itself, and typically moves a centre by 0.1 eV, or by 0.3 for an early metal's d and 0.7 for a metal's p."}, "notes": ["Our DFT code projects the states on free atoms' orbitals, made orthogonal by Löwdin's method, and our own script averages over energy, so counts and shares are approximate.", "A shell's centre is the mean energy of the middle 80% of its filled states, over all its element's atoms, and its marks are the means around their 10% and 90% points. Its count includes its share of the bonds, so a formally empty shell has one too.", "In our tests against measurement (in arXiv:1505.05245 and arXiv:2007.11150), r²SCAN put the d states of Zn and Cd 1.6 to 3.2 eV too high.", "Energies are from the Fermi level, and states are counted down to −12 eV, or −17 for Zn 3d, In 5s and In 5p. A shell may have gaps between its marks, so its centre is a mean and needn't be a level. Weight in a distant band can pull a mark far out, and the centre too.", "Densities of states are of both spins, and are converged to about 5%, except beside narrow peaks and in dips. Those at the Fermi level are averaged over about 0.1 eV, so beside a steep edge they take in its tail.", "The empty d shell of Sr is projected on for the shares, and not for the counts.", "The d shell of Sr is wide enough to take in part of the neighbours' states, so its weight at the Fermi level can be too high.", "These states are calculated without spin–orbit coupling, which would split In 5p."], "caution": "Some of these results are doubtful; see the notes after them.", "values": {"filled_shells": {"Ag 4d": {"electrons_per_atom": 9.9, "centre_eV": -5.15, "lower_mark_eV": -6.1, "upper_mark_eV": -4.5}, "Zn 3d": {"electrons_per_atom": 10.0, "centre_eV": -7.51, "lower_mark_eV": -7.6, "upper_mark_eV": -7.0}, "In 5s": {"electrons_per_atom": 1.6, "centre_eV": -5.46, "lower_mark_eV": -7.9, "upper_mark_eV": -1.6}, "In 5p": {"electrons_per_atom": 3.0, "centre_eV": -2.39, "lower_mark_eV": -5.9, "upper_mark_eV": -0.3}}, "states_at_the_fermi_level_per_eV_per_atom": 0.48, "mean_states_per_eV_per_atom_in_ranges_from_the_fermi_level": {"−1.5 to 0 eV": 0.36, "−0.3 to 0 eV": 0.4, "0 to 0.3 eV": 0.54, "0 to 1.5 eV": 0.46}, "shares_at_the_fermi_level_percent": {"Sr 4d": 29, "In 5p": 20, "Ag 4d": 4, "In 5s": 1, "the rest": 46}, "states_at_the_fermi_level_per_eV_per_atom_of_its_element": {"Sr 4d": 0.69, "Ag 4d": 0.044, "Zn 3d": 0.006, "In 5s": 0.047, "In 5p": 0.94}}, "structure": {"cell": {"a": 4.465, "c": 11.299}, "sites": [["Sr", "2g", 0, 0.5, 0.2415], ["Ag", "1a", 0, 0, 0], ["Ag", "1b", 0.5, 0.5, 0], ["Ag", "2g", 0, 0.5, 0.6471], ["Zn", "1c", 0.5, 0.5, 0.5], ["Zn", "2g", 0, 0.5, 0.877], ["In", "1d", 0, 0, 0.5]], "relaxed_in": "r²SCAN", "starting_structure": "a calculated one from the Alexandria database"}, "ground_state": {"method": "r²SCAN", "program": "our DFT code", "energy_above_hull_meV_per_atom": 56, "magnetic_order": "none"}, "notes_on_the_results": {"notes": ["Within 1.5 eV of the Fermi level the density of states, per eV and atom and averaged over about 0.1 eV, is highest (0.55) at +0.15 eV. Within 1.5 eV of the Fermi level it is lowest (0.26) at −1.40 eV.", "The rest of the states lies in shells that aren't named, such as most elements' outer s, or in no orbital, as between the atoms. At the Fermi level it is so large that the named shells are a poor description. Most metals' empty p shells aren't projected on, so their neighbours' counts and shares take in part of that weight."]}, "run_times": {"this_property": ["Our DFT code, r²SCAN single point with density of states, 2 runs (10 atoms, 256 k-points, 1,350-point k-mesh for the density of states): 39 to 43 s each on 16 vCPUs (AMD EPYC).", "Of these, the runs added for the analysis of the shells (methods run: r²SCAN) used 10 vCPU-minutes.", "Of these, the runs added for the analysis of the Fermi level (methods run: r²SCAN) used 11 vCPU-minutes.", "A calculation may also rest on runs that weren't added for it."]}}